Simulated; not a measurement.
{"series": "Wet etching of Si(OSi(OH)₃)(OH)₂–NHSiH₃, with 3 further water molecules", "what_changes": "the etchant", "about": "These values are gathered from the members' own records, and the series may have further members that aren't given here. A pair of members is compared in the methods that have both. The methods disagree on it if two put it in opposite orders, each by more than any stated margin, and it's otherwise too close to tell if one is within that margin. Signs are counted likewise. A percentage is null where the mean size is within the margin. Agreement between methods doesn't show that they're right.", "quantities": [{"quantity": "the free-energy barrier at 25 °C, in kJ/mol, as the largest rise from the separate reactants, their complex or an intermediate", "methods_and_checks": ["Each cluster is a free molecule, whose name gives the bond that breaks after a dash, or as atoms 1 and 2 of its SMILES, and one step's rate isn't a film's etch rate. The functionals' values are def2-TZVPD single points by PySCF 2.15.1, in SMD water unless another continuum is named, on B3LYP-D4's structures, which a learned potential proposed, and with B3LYP-D4's vibrations. Any CCSD(T) is Psi4 1.11's DLPNO, with MP2's correction to the basis limit and ωB97M-V's solvation. The separate reactants are the cluster alone, and the etchant with its waters, each at 1 mol/L but for water, which is pure. Every method's barrier is along the path whose top is the lowest found by ωB97M-V, though it may start from a minimum beside that path, and every method's highest free energy is on that same path, which needn't be the lowest by the other methods. These calculations missed their check against measurements. ωB97M-V's barriers are 13 kJ/mol (17%) off on average for molecules in water, and order 49 of 53 clearly different pairs rightly, but its differences are about as far off as the measured ones are large. Against films' etch rates it's 27 kJ/mol (30%) off for Si, Ge and their compounds, and 44 (54%) too low for metals' oxides. It orders only 24 of 35 clear pairs of films rightly, and wrongly makes nitride faster than silica in dilute HF, and Ge slower than Si in H₂O₂.", {"for": ["OH⁻", "H₃O⁺ (hydrolysis)", "water, helped by H₃PO₄", "water, helped by NH₃", "OH⁻ with N(CH₃)₄⁺"], "about": "Water's own path also runs in such a bath, so a barrier above water's doesn't mean that this etchant slows the step."}, {"for": ["two HF", "HF with H₃O⁺", "F⁻ with NH₄⁺", "HF₂⁻ with NH₄⁺", "HF with HCl", "HF with H₃PO₄", "H₃PO₄ with H₃O⁺", "OH⁻ with N(CH₃)₄⁺"], "about": "The etchant's parts start together, and the cost of bringing them together from a dilute bath is left out."}], "members": [{"member": "water", "note": "Associative.", "ωB97M-V": 74.3, "PBE0-D3(BJ)": 75.5, "r²SCAN-D4": 69.9, "LC-ωPBE-D3(BJ)": 76.6, "ωB97M-V in C-PCM": 80.5}, {"member": "OH⁻", "note": "Associative.", "ωB97M-V": 59.3, "PBE0-D3(BJ)": 59.9, "r²SCAN-D4": 51.9, "LC-ωPBE-D3(BJ)": 59.4, "ωB97M-V in C-PCM": 55.1}, {"member": "H₃O⁺ (hydrolysis)", "note": "Associative.", "ωB97M-V": 42.1, "PBE0-D3(BJ)": 38.7, "r²SCAN-D4": 34.1, "LC-ωPBE-D3(BJ)": 45.9, "ωB97M-V in C-PCM": 35.1}, {"member": "HF", "note": "Associative.", "ωB97M-V": 36.2, "PBE0-D3(BJ)": 38.2, "r²SCAN-D4": 29.0, "LC-ωPBE-D3(BJ)": 39.3, "ωB97M-V in C-PCM": 36.8}, {"member": "F⁻", "note": "Associative.", "ωB97M-V": 55.4, "PBE0-D3(BJ)": 55.8, "r²SCAN-D4": 45.3, "LC-ωPBE-D3(BJ)": 60.6, "ωB97M-V in C-PCM": 59.9}, {"member": "HF₂⁻", "note": "Associative.", "ωB97M-V": 49.2, "PBE0-D3(BJ)": 47.9, "r²SCAN-D4": 38.5, "LC-ωPBE-D3(BJ)": 55.4}, {"member": "two HF", "note": "Associative. Its zero leaves out the coming together of HF and HF from a dilute bath, whose free energy is +4 kJ/mol by ωB97M-V at 1 mol/L, from three waters round each.", "ωB97M-V": 29.8, "PBE0-D3(BJ)": 32.7, "r²SCAN-D4": 26.1, "LC-ωPBE-D3(BJ)": 35.0, "ωB97M-V in C-PCM": 29.2}, {"member": "H₂F₃⁻", "note": "Associative.", "ωB97M-V": 33.9, "PBE0-D3(BJ)": 36.1, "r²SCAN-D4": 24.7, "LC-ωPBE-D3(BJ)": 41.7, "ωB97M-V in C-PCM": 40.6}, {"member": "HF with H₃O⁺", "note": "Associative. Its zero leaves out the coming together of HF and H₃O⁺ from a dilute bath, whose free energy is +21 kJ/mol by ωB97M-V at 1 mol/L, from three waters round each.", "ωB97M-V": 26.6, "PBE0-D3(BJ)": 28.7, "r²SCAN-D4": 22.8, "LC-ωPBE-D3(BJ)": 33.5, "ωB97M-V in C-PCM": 22.6}, {"member": "F⁻ with NH₄⁺", "note": "Associative. Its zero leaves out the coming together of F⁻ and NH₄⁺ from a dilute bath, whose free energy is −6 kJ/mol by ωB97M-V at 1 mol/L, from three waters round each.", "ωB97M-V": 50.1, "PBE0-D3(BJ)": 50.8, "r²SCAN-D4": 44.7, "LC-ωPBE-D3(BJ)": 61.4, "ωB97M-V in C-PCM": 37.9}, {"member": "HF₂⁻ with NH₄⁺", "note": "Associative. Its zero leaves out the coming together of HF₂⁻ and NH₄⁺ from a dilute bath, whose free energy is +11 kJ/mol by ωB97M-V at 1 mol/L, from three waters round each.", "ωB97M-V": 43.0, "PBE0-D3(BJ)": 40.9, "r²SCAN-D4": 31.2, "LC-ωPBE-D3(BJ)": 44.1, "ωB97M-V in C-PCM": 47.9}, {"member": "HF with HCl", "note": "Associative. Its zero leaves out the coming together of Cl⁻, H₃O⁺ and HF from a dilute bath, whose free energy is +45 kJ/mol by ωB97M-V at 1 mol/L, from three waters round each.", "ωB97M-V": 20.9, "PBE0-D3(BJ)": 24.3, "r²SCAN-D4": 22.3, "LC-ωPBE-D3(BJ)": 27.5, "ωB97M-V in C-PCM": 22.7}, {"member": "HF with H₃PO₄", "note": "Associative. Its zero leaves out the coming together of HF and H₃PO₄ from a dilute bath, whose free energy is +3 kJ/mol by ωB97M-V at 1 mol/L, from three waters round each.", "ωB97M-V": 24.0, "PBE0-D3(BJ)": 21.0, "r²SCAN-D4": 13.1, "LC-ωPBE-D3(BJ)": 23.9, "ωB97M-V in C-PCM": 26.4}, {"member": "H₃PO₄", "note": "Associative.", "ωB97M-V": 30.5, "PBE0-D3(BJ)": 25.5, "r²SCAN-D4": 19.8, "LC-ωPBE-D3(BJ)": 28.6, "ωB97M-V in C-PCM": 27.8}, {"member": "H₂PO₄⁻", "note": "Associative.", "ωB97M-V": 46.6, "PBE0-D3(BJ)": 47.2, "r²SCAN-D4": 43.4, "LC-ωPBE-D3(BJ)": 44.8, "ωB97M-V in C-PCM": 56.2}, {"member": "H₃PO₄ with H₃O⁺", "note": "Associative. Its zero leaves out the coming together of H₃PO₄ and H₃O⁺ from a dilute bath, whose free energy is +10 kJ/mol by ωB97M-V at 1 mol/L, from three waters round each.", "ωB97M-V": 31.7, "PBE0-D3(BJ)": 25.3, "r²SCAN-D4": 22.8, "LC-ωPBE-D3(BJ)": 35.3, "ωB97M-V in C-PCM": 40.5}, {"member": "water, helped by H₃PO₄", "note": "Associative.", "ωB97M-V": 39.1, "PBE0-D3(BJ)": 35.5, "r²SCAN-D4": 30.7, "LC-ωPBE-D3(BJ)": 40.2, "ωB97M-V in C-PCM": 37.7}, {"member": "water, helped by NH₃", "note": "Associative.", "ωB97M-V": 59.2, "PBE0-D3(BJ)": 49.0, "r²SCAN-D4": 42.3, "LC-ωPBE-D3(BJ)": 55.6, "ωB97M-V in C-PCM": 59.6}, {"member": "OH⁻ with N(CH₃)₄⁺", "note": "Associative. Its zero leaves out the coming together of C₄H₁₂N⁺ and OH⁻ from a dilute bath, whose free energy is +6 kJ/mol by ωB97M-V at 1 mol/L, from three waters round each.", "ωB97M-V": 53.4, "PBE0-D3(BJ)": 51.2, "r²SCAN-D4": 48.7, "LC-ωPBE-D3(BJ)": 50.5, "ωB97M-V in C-PCM": 54.5}, {"member": "HO₂⁻, keeping its O–O bond", "note": "Associative.", "ωB97M-V": 41.3, "PBE0-D3(BJ)": 44.8, "r²SCAN-D4": 37.2, "LC-ωPBE-D3(BJ)": 41.2, "ωB97M-V in C-PCM": 42.6}]}, {"quantity": "the path's highest free energy above the separate reactants at 25 °C, in kJ/mol", "methods_and_checks": ["Each cluster is a free molecule, whose name gives the bond that breaks after a dash, or as atoms 1 and 2 of its SMILES, and one step's rate isn't a film's etch rate. The functionals' values are def2-TZVPD single points by PySCF 2.15.1, in SMD water unless another continuum is named, on B3LYP-D4's structures, which a learned potential proposed, and with B3LYP-D4's vibrations. Any CCSD(T) is Psi4 1.11's DLPNO, with MP2's correction to the basis limit and ωB97M-V's solvation. The separate reactants are the cluster alone, and the etchant with its waters, each at 1 mol/L but for water, which is pure. Every method's barrier is along the path whose top is the lowest found by ωB97M-V, though it may start from a minimum beside that path, and every method's highest free energy is on that same path, which needn't be the lowest by the other methods. These calculations missed their check against measurements. ωB97M-V's barriers are 13 kJ/mol (17%) off on average for molecules in water, and order 49 of 53 clearly different pairs rightly, but its differences are about as far off as the measured ones are large. Against films' etch rates it's 27 kJ/mol (30%) off for Si, Ge and their compounds, and 44 (54%) too low for metals' oxides. It orders only 24 of 35 clear pairs of films rightly, and wrongly makes nitride faster than silica in dilute HF, and Ge slower than Si in H₂O₂.", {"for": ["OH⁻", "H₃O⁺ (hydrolysis)", "water, helped by H₃PO₄", "water, helped by NH₃", "OH⁻ with N(CH₃)₄⁺"], "about": "Water's own path also runs in such a bath, so a barrier above water's doesn't mean that this etchant slows the step."}, {"for": ["two HF", "HF with H₃O⁺", "F⁻ with NH₄⁺", "HF₂⁻ with NH₄⁺", "HF with HCl", "HF with H₃PO₄", "H₃PO₄ with H₃O⁺", "OH⁻ with N(CH₃)₄⁺"], "about": "The etchant's parts start together, and the cost of bringing them together from a dilute bath is left out."}], "members": [{"member": "water", "ωB97M-V": 74.3, "PBE0-D3(BJ)": 72.0, "r²SCAN-D4": 64.3, "LC-ωPBE-D3(BJ)": 76.6, "ωB97M-V in C-PCM": 79.5}, {"member": "OH⁻", "ωB97M-V": 31.6, "PBE0-D3(BJ)": 28.8, "r²SCAN-D4": 16.2, "LC-ωPBE-D3(BJ)": 36.3, "ωB97M-V in C-PCM": 21.1}, {"member": "H₃O⁺ (hydrolysis)", "ωB97M-V": 42.1, "PBE0-D3(BJ)": 38.7, "r²SCAN-D4": 34.1, "LC-ωPBE-D3(BJ)": 45.9, "ωB97M-V in C-PCM": 35.1}, {"member": "HF", "ωB97M-V": 36.2, "PBE0-D3(BJ)": 38.2, "r²SCAN-D4": 29.0, "LC-ωPBE-D3(BJ)": 39.3, "ωB97M-V in C-PCM": 36.8}, {"member": "F⁻", "ωB97M-V": 55.4, "PBE0-D3(BJ)": 49.4, "r²SCAN-D4": 33.9, "LC-ωPBE-D3(BJ)": 60.6, "ωB97M-V in C-PCM": 50.4}, {"member": "HF₂⁻", "ωB97M-V": 49.2, "PBE0-D3(BJ)": 47.9, "r²SCAN-D4": 35.2, "LC-ωPBE-D3(BJ)": 55.4}, {"member": "two HF", "ωB97M-V": 29.8, "PBE0-D3(BJ)": 32.7, "r²SCAN-D4": 26.1, "LC-ωPBE-D3(BJ)": 35.0, "ωB97M-V in C-PCM": 29.2}, {"member": "H₂F₃⁻", "ωB97M-V": 33.9, "PBE0-D3(BJ)": 36.1, "r²SCAN-D4": 21.6, "LC-ωPBE-D3(BJ)": 41.7, "ωB97M-V in C-PCM": 40.6}, {"member": "HF with H₃O⁺", "ωB97M-V": 26.6, "PBE0-D3(BJ)": 28.7, "r²SCAN-D4": 22.8, "LC-ωPBE-D3(BJ)": 33.5, "ωB97M-V in C-PCM": 22.6}, {"member": "F⁻ with NH₄⁺", "ωB97M-V": 50.1, "PBE0-D3(BJ)": 50.8, "r²SCAN-D4": 44.7, "LC-ωPBE-D3(BJ)": 61.4, "ωB97M-V in C-PCM": 37.9}, {"member": "HF₂⁻ with NH₄⁺", "ωB97M-V": 43.0, "PBE0-D3(BJ)": 40.9, "r²SCAN-D4": 31.2, "LC-ωPBE-D3(BJ)": 44.1, "ωB97M-V in C-PCM": 47.9}, {"member": "HF with HCl", "ωB97M-V": 11.1, "PBE0-D3(BJ)": 14.6, "r²SCAN-D4": 9.8, "LC-ωPBE-D3(BJ)": 17.2, "ωB97M-V in C-PCM": 5.9}, {"member": "HF with H₃PO₄", "ωB97M-V": 24.0, "PBE0-D3(BJ)": 21.0, "r²SCAN-D4": 13.1, "LC-ωPBE-D3(BJ)": 23.9, "ωB97M-V in C-PCM": 26.4}, {"member": "H₃PO₄", "ωB97M-V": 30.5, "PBE0-D3(BJ)": 25.5, "r²SCAN-D4": 19.8, "LC-ωPBE-D3(BJ)": 28.6, "ωB97M-V in C-PCM": 27.8}, {"member": "H₂PO₄⁻", "ωB97M-V": 38.0, "PBE0-D3(BJ)": 31.4, "r²SCAN-D4": 23.1, "LC-ωPBE-D3(BJ)": 36.3, "ωB97M-V in C-PCM": 36.3}, {"member": "H₃PO₄ with H₃O⁺", "ωB97M-V": 31.7, "PBE0-D3(BJ)": 25.3, "r²SCAN-D4": 22.8, "LC-ωPBE-D3(BJ)": 35.3, "ωB97M-V in C-PCM": 40.5}, {"member": "water, helped by H₃PO₄", "ωB97M-V": 39.1, "PBE0-D3(BJ)": 35.5, "r²SCAN-D4": 30.7, "LC-ωPBE-D3(BJ)": 40.2, "ωB97M-V in C-PCM": 37.7}, {"member": "water, helped by NH₃", "ωB97M-V": 59.2, "PBE0-D3(BJ)": 49.0, "r²SCAN-D4": 39.4, "LC-ωPBE-D3(BJ)": 55.6, "ωB97M-V in C-PCM": 59.6}, {"member": "OH⁻ with N(CH₃)₄⁺", "ωB97M-V": 17.3, "PBE0-D3(BJ)": 12.3, "r²SCAN-D4": 7.1, "LC-ωPBE-D3(BJ)": 18.6, "ωB97M-V in C-PCM": 6.5}, {"member": "HO₂⁻, keeping its O–O bond", "ωB97M-V": 35.3, "PBE0-D3(BJ)": 30.0, "r²SCAN-D4": 19.2, "LC-ωPBE-D3(BJ)": 38.1, "ωB97M-V in C-PCM": 26.2}]}, {"quantity": "the free energy of the whole reaction with the neutral reagent, between separate molecules with no explicit water at 25 °C, in kJ/mol", "methods_and_checks": ["Each cluster is a free molecule, whose name gives the bond that breaks after a dash, or as atoms 1 and 2 of its SMILES, and one step's rate isn't a film's etch rate. The functionals' values are def2-TZVPD single points by PySCF 2.15.1, in SMD water unless another continuum is named, on B3LYP-D4's structures, which a learned potential proposed, and with B3LYP-D4's vibrations. Any CCSD(T) is Psi4 1.11's DLPNO, with MP2's correction to the basis limit and ωB97M-V's solvation. The separate reactants are the cluster alone, and the etchant with its waters, each at 1 mol/L but for water, which is pure.", "Against eight measured equilibria, ωB97M-V's net reactions are 28 kJ/mol (109%) too favourable for the four in which HF replaces a borate's OH, and 6 (47%) off on average for the rest.", {"for": ["HF"], "about": "Against the NBS tables (Wagman et al., J. Phys. Chem. Ref. Data 11, Suppl. 2, 1982), ωB97M-V in SMD hydrates a lone HF 14 kJ/mol (43%) too weakly, and a water 4 kJ/mol (16%) too strongly, which by itself makes the side with HF too high."}], "members": [{"member": "water", "ωB97M-V": -32.7, "PBE0-D3(BJ)": -29.1, "r²SCAN-D4": -35.7, "LC-ωPBE-D3(BJ)": -27.0, "CCSD(T)": -32.6, "ωB97M-V in C-PCM": -38.5}, {"member": "HF", "ωB97M-V": -68.6, "PBE0-D3(BJ)": -64.0, "r²SCAN-D4": -74.2, "LC-ωPBE-D3(BJ)": -61.9, "CCSD(T)": -69.9, "ωB97M-V in C-PCM": -72.2}, {"member": "H₃PO₄", "ωB97M-V": -38.6, "PBE0-D3(BJ)": -38.9, "r²SCAN-D4": -43.3, "LC-ωPBE-D3(BJ)": -36.8, "CCSD(T)": -38.4, "ωB97M-V in C-PCM": -47.7}], "agreement": {"margin": 4.0, "all methods": {"on_each_member's_sign": {"agree": 3, "disagree": 0}, "on_each_pair's_order": {"agree": 3, "disagree": 0}}, "PBE0-D3(BJ) against ωB97M-V": {"on_each_member's_sign": {"agree": 3, "disagree": 0}, "on_each_pair's_order": {"agree": 3, "disagree": 0}, "mean_difference": 2.63, "mean_absolute_difference_as_percent_of_the_mean_size": 6.1, "mean_absolute_difference_in_changes_between_members_as_percent_of_their_mean_size": 13.6}, "r²SCAN-D4 against ωB97M-V": {"on_each_member's_sign": {"agree": 3, "disagree": 0}, "on_each_pair's_order": {"agree": 3, "disagree": 0}, "mean_difference": -4.43, "mean_absolute_difference_as_percent_of_the_mean_size": 9.5, "mean_absolute_difference_in_changes_between_members_as_percent_of_their_mean_size": 7.2}, "LC-ωPBE-D3(BJ) against ωB97M-V": {"on_each_member's_sign": {"agree": 3, "disagree": 0}, "on_each_pair's_order": {"agree": 3, "disagree": 0}, "mean_difference": 4.73, "mean_absolute_difference_as_percent_of_the_mean_size": 10.2, "mean_absolute_difference_in_changes_between_members_as_percent_of_their_mean_size": 13.6}, "CCSD(T) against ωB97M-V": {"on_each_member's_sign": {"agree": 3, "disagree": 0}, "on_each_pair's_order": {"agree": 3, "disagree": 0}, "mean_difference": -0.333, "mean_absolute_difference_as_percent_of_the_mean_size": 1.1, "mean_absolute_difference_in_changes_between_members_as_percent_of_their_mean_size": 4.2}, "ωB97M-V in C-PCM against ωB97M-V": {"on_each_member's_sign": {"agree": 3, "disagree": 0}, "on_each_pair's_order": {"agree": 3, "disagree": 0}, "mean_difference": -6.17, "mean_absolute_difference_as_percent_of_the_mean_size": 13.2, "mean_absolute_difference_in_changes_between_members_as_percent_of_their_mean_size": 15.3}}}]}